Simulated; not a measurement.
{"formula": "MnRh4CuAl2", "space_group": "P4/mmm", "property": "altermagnetism and spin splitting", "method": {"name": "r²SCAN", "program": "dft", "known_error": "Its classing of a given order agreed with a second analysis for all 137 antiferromagnets in our tests, so it is as sure as the calculated order and structure."}, "notes": ["In the calculated order, spins are opposed in half of the Mn–Mn pairs at 4.21 Å and in all at 5.96 Å. The real crystal's pattern can be another.", "The remaining notes are on the crystal's structure and ground state.", "r²SCAN can give a metal moments that are too large, or that the real one lacks, and can choose the wrong order."], "structure": {"cell": {"a": 4.214, "c": 5.961}, "sites": [["Mn", "1a", 0, 0, 0], ["Rh", "4i", 0, 0.5, 0.252], ["Cu", "1d", 0.5, 0.5, 0.5], ["Al", "1b", 0, 0, 0.5], ["Al", "1c", 0.5, 0.5, 0]], "relaxed_in": "r²SCAN", "starting_structure": "a calculated one from the Open Quantum Materials Database"}, "values": {"is_altermagnet": false, "largest_spin_moment_within_a_sphere_μB": 3.77}, "ground_state": {"method": "r²SCAN", "program": "dft", "energy_above_hull_meV_per_atom": 10, "magnetic_order": "antiferromagnetic"}, "notes_on_the_results": {"notes": ["It isn't an altermagnet, since a translation takes one spin's atoms to the other's, which makes the two spins' bands the same at every k-point. None of the orders that were searched is one."]}}